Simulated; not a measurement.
{"material": "Ni₃Sn₄ on InGaP₂(110)", "family": "metallic compounds on III–V and II–VI semiconductors", "design": {"semiconductor": "InGaP2", "face": "(110)", "contact": "Ni3Sn4"}, "name": "Ni₃Sn₄ on InGaP₂(110)", "semiconductor": "InGaP2", "semiconductor_face": "(110)", "contact": "Ni3Sn4", "contact_structure": "relaxed from COD 2106093", "contact_space_group": "C2/m", "spin": "none, so any magnetic order is left out", "terminating_element": null, "segregated_element": null, "method": "Periodic cells of alternating semiconductor and contact, each with two interfaces and its own orientation of the contact, which takes the strain. The learned potential PET-MAD chose each cell's endings and arrangement. Our DFT code then relaxed all but the semiconductor's middle in r²SCAN (PAW, 480 eV). A barrier joins r²SCAN's Fermi level to the bulk's HSE06 band edges through the electrostatic potential in that middle, with spin–orbit coupling in the valence edge. It and the interface energy are means of the cell's two interfaces. The interface energy is against the bulk semiconductor and the strained contact, whose strain energy is the learned potential's, at the chemical potentials given, which are in the middle of any range that is left free, and against the pure element for any added atoms. That with no reservoir has each cell at the potentials that favour it least, of those that the two crystals allow with the difference between the two mixed elements held as given. A relaxation has settled once its forces are under 0.12 eV/Å and the next step promises under 0.03 eV, or once they are under 0.35 eV/Å and two steps have gained under 0.03 eV.", "check_against_measurements": {"summary": "This method failed its comparison with measurements on such contacts. Against 47 published barriers of cleanly laid contacts on III–V crystals, nearly all pure metals and two on an antimony-covered face, it was 0.30 eV off (root mean square), and 0.19 eV too low on average. The difference between two contacts on one crystal was 0.22 eV off, which is worse than the 0.17 eV of predicting none, though the difference between two semiconductors under one metal did beat that. These compounds, the ordered alloys and interface energies are unchecked. So these values are this method's, and aren't known to be a real contact's.", "properties": {}}, "notes": ["every interface is clean and at 0 K; the search lets the outer 3 to 4 Å of each crystal mix, which for a reactive metal can take up most or all of the contact, as that may be only 11 Å thick", "the search is short and can miss the lowest arrangement, and the barriers have no image lowering or band bending", "the k-mesh is shifted to leave out the zone's centre, so states at a band's very edge aren't sampled; a negative barrier means that the Fermi level lies in the band, and its size is rough", "VASP supplied the band edges' small steps from the k-mesh to the true extrema, and the spin–orbit shift", "the two mixed elements' chemical potentials differ as the energies of formation of InP and GaP do, or as nearly as the contact allows", "InGaP₂ is an ordered crystal, which stands for the alloy with equal parts"], "electron_barrier_eV": 0.98, "hole_barrier_eV": 0.75, "hse06_band_gap_eV": 1.73, "interface_energy_J_per_m2": 0.78, "interface_energy_with_no_reservoir_J_per_m2": 0.82, "values_are": "means over the cells", "cells_without_a_result": 0, "barrier_standard_error_eV": 0.07, "barrier_standard_error_is": "from the 0.14 eV by which such a contact's cells usually scatter", "chemical_potentials_against_the_elements_eV": {"In": -0.35, "Ga": -0.64, "P": -0.35, "Ni": -0.29, "Sn": -0.21}, "cells": [{"contact_face": "(10-1)", "contact_strains_percent": [-1.3, -4.2], "area_angstrom2": 91.5, "formula": "Ga24In28Ni30P52Sn37", "electron_barrier_eV": 0.96, "hole_barrier_eV": 0.77, "interface_energy_J_per_m2": 0.7, "rough_electron_barriers_at_the_semiconductors_upper_and_lower_faces_from_the_field_in_its_middle_eV": [1.03, 0.89], "k_mesh": [4, 2, 1], "largest_force_eV_per_angstrom": 0.09, "relaxation_settled": true, "thickest_mixed_layer_angstrom": 0.4, "contact_atoms": 67, "contact_atoms_over_3.6_angstrom_from_the_semiconductors": 41, "structure_from_the_learned_potential": {"lattice_angstrom": [[8.004, 0.0, 0.0], [0.0, 11.427, 0.0], [-2.016, -5.434, 38.856]], "species": ["Ni", "Ni", "Sn", "Sn", "Sn", "Sn", "Sn", "Sn", "Sn", "Sn", "Ni", "Ni", "Ni", "Ni", "Ni", "Ni", "Sn", "Sn", "P", "P", "In", "In", "In", "In", "P", "P", "P", "Ga", "P", "P", "P", "P", "Ga", "Ga", "Ga", "In", "In", "P", "In", "In", "P", "P", "P", "Ga", "P", "Ga", "P", "Ga", "P", "Ga", "P", "P", "In", "P", "In", "P", "In", "P", "In", "Ga", "P", "Ga", "P", "Ga", "P", "Ga", "P", "P", "In", "P", "In", "P", "In", "P", "In", "Ga", "P", "Ga", "P", "Ga", "P", "Ga", "P", "P", "In", "P", "In", "P", "In", "P", "In", "Ga", "P", "Ga", "P", "Ga", "P", "Ga", "P", "P", "P", "P", "P", "In", "In", "In", "In", "Ga", "Ga", "Ga", "Ga", "P", "P", "P", "P", "In", "In", "P", "P", "Sn", "P", "In", "In", "Sn", "Sn", "Ni", "Ni", "Ni", "Ni", "Ni", "Ni", "Sn", "Sn", "Sn", "Sn", "Sn", "Sn", "Sn", "Sn", "Ni", "Ni", "Ni", "Ni", "Ni", "Ni", "Sn", "Sn", "Sn", "Sn", "Sn", "Sn", "Sn", "Sn", "Ni", "Ni", "Ni", "Ni", "Ni", "Ni", "Sn", "Sn", "Sn", "Sn", "Sn", "Sn", "Sn", "Sn", "Ni", "Ni", "Ni", "Ni"], "cartesian_positions_angstrom": [[8.013, 6.423, -16.21], [4.014, 6.434, -16.203], [6.032, 11.569, -16.186], [1.973, 11.575, -16.186], [2.014, 4.865, -15.566], [6.004, 4.866, -15.565], [0.022, 8.92, -15.45], [4.033, 8.982, -15.356], [3.969, 2.206, -14.852], [7.978, 2.103, -14.77], [2.023, 7.346, -14.66], [6.014, 7.35, -14.655], [1.929, 9.975, -14.14], [6.168, 9.992, -14.111], [5.894, 0.889, -13.774], [2.022, 0.877, -13.752], [0.018, 6.286, -13.499], [4.014, 6.323, -13.49], [3.986, 11.078, -13.32], [0.045, 10.872, -12.918], [5.964, 2.832, -12.183], [2.022, 2.831, -12.175], [6.087, 8.33, -12.162], [1.921, 8.347, -12.158], [3.996, 4.414, -11.843], [7.998, 4.366, -11.84], [4.011, 9.83, -11.549], [0.018, 11.428, -10.329], [6.011, 1.302, -10.101], [2.023, 1.307, -10.09], [1.965, 7.006, -9.982], [6.04, 7.003, -9.98], [4.001, 5.725, -9.883], [4.015, 11.45, -9.853], [8.005, 5.664, -9.861], [6.015, 2.805, -8.044], [1.999, 2.81, -8.039], [8.008, 10.195, -8.141], [1.963, 8.608, -8.005], [6.048, 8.607, -8.006], [4.008, 4.368, -7.96], [0.003, 4.351, -7.932], [4.007, 10.104, -7.925], [8.004, 0.0, -6.003], [6.003, 7.021, -6.003], [8.004, 5.714, -6.003], [6.003, 1.308, -6.003], [4.002, 0.0, -6.003], [2.001, 7.021, -6.003], [4.002, 5.714, -6.003], [2.001, 1.308, -6.003], [8.004, 10.119, -4.002], [6.003, 8.57, -4.002], [8.004, 4.406, -4.002], [6.003, 2.857, -4.002], [4.002, 10.119, -4.002], [2.001, 8.57, -4.002], [4.002, 4.406, -4.002], [2.001, 2.857, -4.002], [8.004, 0.0, -2.001], [6.003, 7.021, -2.001], [8.004, 5.714, -2.001], [6.003, 1.308, -2.001], [4.002, 0.0, -2.001], [2.001, 7.021, -2.001], [4.002, 5.714, -2.001], [2.001, 1.308, -2.001], [8.004, 10.119, 0.0], [6.003, 8.57, 0.0], [8.004, 4.406, 0.0], [6.003, 2.857, 0.0], [4.002, 10.119, 0.0], [2.001, 8.57, 0.0], [4.002, 4.406, 0.0], [2.001, 2.857, 0.0], [8.004, 0.0, 2.001], [6.003, 7.021, 2.001], [8.004, 5.714, 2.001], [6.003, 1.308, 2.001], [4.002, 0.0, 2.001], [2.001, 7.021, 2.001], [4.002, 5.714, 2.001], [2.001, 1.308, 2.001], [8.004, 10.119, 4.002], [6.003, 8.57, 4.002], [8.004, 4.406, 4.002], [6.003, 2.857, 4.002], [4.002, 10.119, 4.002], [2.001, 8.57, 4.002], [4.002, 4.406, 4.002], [2.001, 2.857, 4.002], [8.004, 0.0, 6.003], [6.003, 7.021, 6.003], [8.004, 5.714, 6.003], [6.003, 1.308, 6.003], [4.002, 0.0, 6.003], [2.001, 7.021, 6.003], [4.002, 5.714, 6.003], [2.001, 1.308, 6.003], [-0.003, 10.129, 7.966], [3.999, 10.108, 7.969], [3.998, 4.387, 7.978], [8.0, 4.406, 8.061], [1.984, 8.584, 7.97], [6.013, 8.585, 7.969], [6.007, 2.842, 8.064], [1.987, 2.842, 8.064], [3.993, 5.738, 9.907], [7.998, 11.458, 9.923], [3.996, 11.441, 9.929], [7.995, 5.679, 10.108], [6.008, 7.012, 9.961], [1.981, 7.013, 9.962], [5.992, 1.322, 10.095], [2.001, 1.322, 10.095], [6.002, 8.699, 11.887], [1.983, 8.699, 11.888], [7.996, 10.27, 11.969], [3.994, 10.245, 11.981], [3.999, 4.451, 12.301], [7.988, 4.678, 12.609], [1.987, 1.743, 12.669], [5.998, 1.744, 12.669], [1.965, 6.381, 13.511], [6.02, 6.387, 13.516], [7.994, 11.682, 13.652], [3.992, 11.634, 13.669], [7.994, 2.894, 13.96], [3.992, 2.742, 14.081], [3.993, 5.368, 14.785], [7.994, 5.356, 14.847], [1.976, 10.565, 14.88], [6.008, 10.566, 14.879], [2.011, 3.752, 15.384], [5.973, 3.751, 15.39], [7.995, 7.864, 15.579], [3.99, 7.86, 15.598], [7.994, 1.198, 16.018], [3.992, 1.134, 16.066], [1.996, 6.272, 16.246], [5.99, 6.269, 16.25], [5.995, 8.92, 16.777], [1.99, 8.921, 16.783], [6.004, 11.521, 17.412], [1.982, 11.52, 17.411], [8.0, 5.248, 17.545], [3.991, 5.25, 17.54], [3.996, 9.947, 18.042], [7.993, 9.953, 18.038], [5.996, 2.608, 18.17], [1.992, 2.607, 18.163], [1.992, 7.281, 18.685], [5.992, 7.284, 18.679], [4.0, 1.032, 18.808], [7.992, 1.038, 18.807], [3.984, 3.629, 19.44], [8.004, 3.629, 19.443], [3.987, 6.237, 20.016], [7.997, 6.236, 20.013], [6.0, 11.412, 20.182], [1.994, 11.428, 20.157], [1.992, 4.662, 20.712], [5.992, 4.667, 20.666], [3.992, 8.784, 20.791], [7.991, 8.786, 20.784], [8.01, 1.996, 21.331], [3.99, 1.992, 21.327], [1.988, 7.219, 21.427], [5.992, 7.235, 21.388], [1.992, 9.799, 22.065], [5.994, 9.768, 22.132]]}, "structure_relaxed_in_r2scan": {"lattice_angstrom": [[8.004, 0.0, 0.0], [0.0, 11.427, 0.0], [-2.008, -5.468, 38.883]], "species": ["Ni", "Ni", "Sn", "Sn", "Sn", "Sn", "Sn", "Sn", "Sn", "Sn", "Ni", "Ni", "Ni", "Ni", "Ni", "Ni", "Sn", "Sn", "P", "P", "In", "In", "In", "In", "P", "P", "P", "Ga", "P", "P", "P", "P", "Ga", "Ga", "Ga", "In", "In", "P", "In", "In", "P", "P", "P", "Ga", "P", "Ga", "P", "Ga", "P", "Ga", "P", "P", "In", "P", "In", "P", "In", "P", "In", "Ga", "P", "Ga", "P", "Ga", "P", "Ga", "P", "P", "In", "P", "In", "P", "In", "P", "In", "Ga", "P", "Ga", "P", "Ga", "P", "Ga", "P", "P", "In", "P", "In", "P", "In", "P", "In", "Ga", "P", "Ga", "P", "Ga", "P", "Ga", "P", "P", "P", "P", "P", "In", "In", "In", "In", "Ga", "Ga", "Ga", "Ga", "P", "P", "P", "P", "In", "In", "P", "P", "Sn", "P", "In", "In", "Sn", "Sn", "Ni", "Ni", "Ni", "Ni", "Ni", "Ni", "Sn", "Sn", "Sn", "Sn", "Sn", "Sn", "Sn", "Sn", "Ni", "Ni", "Ni", "Ni", "Ni", "Ni", "Sn", "Sn", "Sn", "Sn", "Sn", "Sn", "Sn", "Sn", "Ni", "Ni", "Ni", "Ni", "Ni", "Ni", "Sn", "Sn", "Sn", "Sn", "Sn", "Sn", "Sn", "Sn", "Ni", "Ni", "Ni", "Ni"], "cartesian_positions_angstrom": [[8.012, 6.408, -16.208], [4.014, 6.39, -16.226], [6.043, 11.595, -16.204], [1.939, 11.607, -16.203], [2.007, 4.86, -15.563], [6.005, 4.862, -15.564], [0.03, 8.921, -15.477], [4.046, 8.963, -15.357], [3.933, 2.193, -14.852], [7.954, 2.084, -14.794], [2.027, 7.342, -14.73], [6.013, 7.348, -14.73], [1.957, 9.976, -14.178], [6.197, 10.01, -14.116], [5.836, 0.877, -13.78], [1.996, 0.854, -13.742], [0.018, 6.334, -13.489], [4.008, 6.375, -13.481], [3.958, 11.073, -13.328], [0.086, 10.789, -12.853], [5.95, 2.816, -12.159], [2.025, 2.812, -12.144], [6.082, 8.344, -12.176], [1.876, 8.394, -12.16], [3.991, 4.41, -11.864], [7.993, 4.349, -11.875], [4.004, 9.845, -11.548], [0.031, 11.403, -10.307], [6.022, 1.289, -10.089], [2.025, 1.299, -10.068], [1.967, 7.012, -9.996], [6.034, 7.009, -9.992], [3.999, 5.728, -9.899], [4.022, 11.449, -9.841], [8.004, 5.666, -9.891], [6.018, 2.81, -8.043], [1.997, 2.818, -8.032], [8.01, 10.19, -8.128], [1.962, 8.597, -8.01], [6.052, 8.599, -8.01], [4.008, 4.369, -7.966], [0.002, 4.36, -7.945], [4.008, 10.096, -7.92], [8.004, 0.0, -6.003], [6.003, 7.021, -6.003], [8.004, 5.714, -6.003], [6.003, 1.308, -6.003], [4.002, 0.0, -6.003], [2.001, 7.021, -6.003], [4.002, 5.714, -6.003], [2.001, 1.308, -6.003], [8.004, 10.119, -4.002], [6.003, 8.57, -4.002], [8.004, 4.406, -4.002], [6.003, 2.857, -4.002], [4.002, 10.119, -4.002], [2.001, 8.57, -4.002], [4.002, 4.406, -4.002], [2.001, 2.857, -4.002], [8.004, 0.0, -2.001], [6.003, 7.021, -2.001], [8.004, 5.714, -2.001], [6.003, 1.308, -2.001], [4.002, 0.0, -2.001], [2.001, 7.021, -2.001], [4.002, 5.714, -2.001], [2.001, 1.308, -2.001], [8.004, 10.119, 0.0], [6.003, 8.57, 0.0], [8.004, 4.406, 0.0], [6.003, 2.857, 0.0], [4.002, 10.119, 0.0], [2.001, 8.57, 0.0], [4.002, 4.406, 0.0], [2.001, 2.857, 0.0], [8.004, 0.0, 2.001], [6.003, 7.021, 2.001], [8.004, 5.714, 2.001], [6.003, 1.308, 2.001], [4.002, 0.0, 2.001], [2.001, 7.021, 2.001], [4.002, 5.714, 2.001], [2.001, 1.308, 2.001], [8.004, 10.119, 4.002], [6.003, 8.57, 4.002], [8.004, 4.406, 4.002], [6.003, 2.857, 4.002], [4.002, 10.119, 4.002], [2.001, 8.57, 4.002], [4.002, 4.406, 4.002], [2.001, 2.857, 4.002], [8.004, 0.0, 6.003], [6.003, 7.021, 6.003], [8.004, 5.714, 6.003], [6.003, 1.308, 6.003], [4.002, 0.0, 6.003], [2.001, 7.021, 6.003], [4.002, 5.714, 6.003], [2.001, 1.308, 6.003], [-0.003, 10.131, 7.965], [4.0, 10.112, 7.969], [4.0, 4.39, 7.971], [8.002, 4.407, 8.053], [1.986, 8.592, 7.962], [6.012, 8.592, 7.962], [6.007, 2.851, 8.059], [1.992, 2.851, 8.059], [3.996, 5.742, 9.903], [8.0, 11.48, 9.912], [3.997, 11.456, 9.925], [8.0, 5.713, 10.07], [6.007, 7.031, 9.958], [1.988, 7.032, 9.958], [5.993, 1.346, 10.092], [2.002, 1.347, 10.092], [6.016, 8.72, 11.879], [1.979, 8.721, 11.879], [8.0, 10.287, 11.938], [3.997, 10.248, 11.958], [3.998, 4.421, 12.288], [8.008, 4.651, 12.6], [1.988, 1.725, 12.683], [6.005, 1.72, 12.683], [1.956, 6.4, 13.481], [6.036, 6.4, 13.481], [8.001, 11.653, 13.661], [3.994, 11.61, 13.679], [7.995, 2.906, 14.004], [3.999, 2.764, 14.115], [3.997, 5.41, 14.744], [7.994, 5.358, 14.805], [1.983, 10.536, 14.894], [6.01, 10.53, 14.888], [2.02, 3.773, 15.376], [5.971, 3.771, 15.389], [7.999, 7.858, 15.6], [3.999, 7.857, 15.647], [7.994, 1.152, 16.026], [4.004, 1.1, 16.068], [1.994, 6.282, 16.254], [5.998, 6.278, 16.259], [6.006, 8.9, 16.816], [1.99, 8.901, 16.812], [6.005, 11.482, 17.445], [1.991, 11.486, 17.444], [8.004, 5.25, 17.569], [3.991, 5.25, 17.567], [3.997, 9.939, 18.082], [8.001, 9.944, 18.077], [5.996, 2.621, 18.135], [2.001, 2.618, 18.115], [1.99, 7.243, 18.71], [5.999, 7.242, 18.704], [4.002, 1.061, 18.813], [7.997, 1.066, 18.806], [3.981, 3.61, 19.46], [8.014, 3.608, 19.454], [3.981, 6.177, 20.058], [8.008, 6.177, 20.063], [6.0, 11.408, 20.204], [2.0, 11.418, 20.176], [1.994, 4.628, 20.779], [5.996, 4.635, 20.7], [3.989, 8.764, 20.772], [7.998, 8.768, 20.767], [8.025, 1.968, 21.35], [3.992, 1.966, 21.347], [1.99, 7.23, 21.476], [5.99, 7.255, 21.385], [1.993, 9.772, 22.101], [5.995, 9.74, 22.159]]}}, {"contact_face": "(11-1)", "contact_strains_percent": [1.4, -3.7], "area_angstrom2": 114.3, "formula": "Ga30In35Ni39P65Sn54", "electron_barrier_eV": 1.0, "hole_barrier_eV": 0.74, "interface_energy_J_per_m2": 0.83, "k_mesh": [4, 2, 1], "largest_force_eV_per_angstrom": 0.048, "relaxation_settled": true, "thickest_mixed_layer_angstrom": 0.0, "contact_atoms": 93, "contact_atoms_over_3.6_angstrom_from_the_semiconductors": 67, "structure_from_the_learned_potential": {"lattice_angstrom": [[4.002, 5.714, 0.0], [-12.006, 11.427, 0.0], [-0.462, -4.352, 40.922]], "species": ["Sn", "Sn", "Sn", "Sn", "Sn", "Sn", "Sn", "Sn", "Sn", "Ni", "Ni", "Ni", "Ni", "Ni", "Ni", "Ni", "Ni", "Ni", "Sn", "Sn", "Sn", "Sn", "Sn", "Sn", "In", "In", "P", "P", "In", "In", "In", "P", "P", "P", "P", "P", "Ga", "Ga", "P", "P", "P", "Ga", "Ga", "Ga", "In", "In", "In", "In", "In", "P", "P", "P", "P", "P", "Ga", "P", "Ga", "P", "Ga", "P", "Ga", "P", "Ga", "P", "P", "In", "P", "In", "P", "In", "P", "In", "P", "In", "Ga", "P", "Ga", "P", "Ga", "P", "Ga", "P", "Ga", "P", "P", "In", "P", "In", "P", "In", "P", "In", "P", "In", "Ga", "P", "Ga", "P", "Ga", "P", "Ga", "P", "Ga", "P", "P", "In", "P", "In", "P", "In", "P", "In", "P", "In", "Ga", "P", "Ga", "P", "Ga", "P", "Ga", "P", "Ga", "P", "P", "P", "P", "P", "P", "In", "In", "In", "In", "In", "Ga", "Ga", "Ga", "Ga", "P", "Ga", "P", "P", "P", "P", "P", "P", "In", "In", "P", "P", "P", "In", "In", "In", "Ni", "Ni", "Ni", "Sn", "Sn", "Sn", "Sn", "Sn", "Sn", "Sn", "Sn", "Sn", "Sn", "Sn", "Sn", "Ni", "Ni", "Ni", "Ni", "Ni", "Ni", "Ni", "Ni", "Ni", "Sn", "Sn", "Sn", "Sn", "Sn", "Sn", "Sn", "Sn", "Sn", "Sn", "Sn", "Sn", "Ni", "Ni", "Ni", "Ni", "Ni", "Ni", "Ni", "Ni", "Ni", "Sn", "Sn", "Sn", "Sn", "Sn", "Sn", "Sn", "Sn", "Sn", "Sn", "Sn", "Sn", "Ni", "Ni", "Ni", "Ni", "Ni", "Ni", "Ni", "Ni", "Ni", "Sn", "Sn", "Sn"], "cartesian_positions_angstrom": [[1.757, 5.63, -17.035], [-7.615, 11.317, -16.889], [-4.93, 5.638, -16.802], [-0.698, 3.819, -16.028], [-6.007, 15.303, -15.997], [-3.308, 9.55, -15.903], [-8.952, 14.257, -15.684], [0.315, 8.55, -15.644], [-6.409, 8.628, -15.554], [-8.214, 16.753, -15.511], [-5.516, 11.015, -15.392], [-2.823, 5.286, -15.356], [0.705, 2.079, -14.832], [-4.726, 13.491, -14.768], [-2.026, 7.71, -14.716], [1.383, 4.56, -14.702], [-1.23, 10.274, -14.34], [-8.135, 10.38, -14.347], [2.346, 6.893, -14.14], [-7.026, 12.616, -14.101], [-4.279, 6.856, -13.853], [-0.673, 5.844, -13.841], [-3.522, 11.559, -13.725], [-10.466, 11.467, -13.668], [-10.077, 14.364, -12.462], [-1.986, 8.52, -12.214], [-4.061, 4.525, -12.188], [-7.936, 10.003, -12.144], [-5.93, 8.479, -11.989], [-5.898, 14.136, -11.949], [-2.11, 2.896, -11.934], [-7.883, 15.79, -11.955], [-0.077, 4.437, -11.806], [-3.97, 10.071, -11.717], [-9.975, 12.819, -10.235], [-2.011, 7.038, -10.084], [-8.027, 11.395, -10.13], [-4.019, 5.693, -10.047], [2.01, 7.006, -9.97], [-6.003, 6.989, -9.942], [-6.0, 12.647, -9.937], [-7.945, 17.153, -10.015], [-0.016, 5.761, -9.862], [-3.989, 11.409, -9.82], [-9.968, 14.242, -8.091], [-1.987, 8.545, -8.041], [-6.02, 14.291, -8.004], [-1.992, 2.867, -7.991], [-6.031, 8.596, -7.988], [-8.035, 10.146, -8.052], [-3.997, 4.406, -8.024], [-8.0, 15.859, -8.007], [0.026, 4.379, -7.954], [-3.99, 10.073, -7.905], [-8.004, 11.427, -6.003], [-6.003, 12.735, -6.003], [-4.002, 5.714, -6.003], [-2.001, 7.021, -6.003], [-4.002, 11.427, -6.003], [-6.003, 7.021, -6.003], [4.002, 5.714, -6.003], [-10.005, 12.735, -6.003], [0.0, 5.714, -6.003], [2.001, 7.021, -6.003], [-8.004, 10.119, -4.002], [-6.003, 14.284, -4.002], [-4.002, 4.406, -4.002], [-2.001, 8.57, -4.002], [-4.002, 10.119, -4.002], [-6.003, 8.57, -4.002], [-8.004, 15.833, -4.002], [2.001, 2.857, -4.002], [0.0, 4.406, -4.002], [-2.001, 2.857, -4.002], [-8.004, 11.427, -2.001], [-6.003, 12.735, -2.001], [-4.002, 5.714, -2.001], [-2.001, 7.021, -2.001], [-4.002, 11.427, -2.001], [-6.003, 7.021, -2.001], [4.002, 5.714, -2.001], [-10.005, 12.735, -2.001], [0.0, 5.714, -2.001], [2.001, 7.021, -2.001], [-8.004, 10.119, 0.0], [-6.003, 14.284, 0.0], [-4.002, 4.406, 0.0], [-2.001, 8.57, 0.0], [-4.002, 10.119, 0.0], [-6.003, 8.57, 0.0], [-8.004, 15.833, 0.0], [2.001, 2.857, 0.0], [0.0, 4.406, 0.0], [-2.001, 2.857, 0.0], [-8.004, 11.427, 2.001], [-6.003, 12.735, 2.001], [-4.002, 5.714, 2.001], [-2.001, 7.021, 2.001], [-4.002, 11.427, 2.001], [-6.003, 7.021, 2.001], [4.002, 5.714, 2.001], [-10.005, 12.735, 2.001], [0.0, 5.714, 2.001], [2.001, 7.021, 2.001], [-8.004, 10.119, 4.002], [-6.003, 14.284, 4.002], [-4.002, 4.406, 4.002], [-2.001, 8.57, 4.002], [-4.002, 10.119, 4.002], [-6.003, 8.57, 4.002], [-8.004, 15.833, 4.002], [2.001, 2.857, 4.002], [0.0, 4.406, 4.002], [-2.001, 2.857, 4.002], [-8.004, 11.427, 6.003], [-6.003, 12.735, 6.003], [-4.002, 5.714, 6.003], [-2.001, 7.021, 6.003], [-4.002, 11.427, 6.003], [-6.003, 7.021, 6.003], [4.002, 5.714, 6.003], [-10.005, 12.735, 6.003], [0.0, 5.714, 6.003], [2.001, 7.021, 6.003], [-8.018, 10.075, 7.95], [-4.02, 4.417, 7.985], [-8.021, 15.812, 7.996], [-3.981, 10.118, 7.993], [0.012, 4.434, 8.019], [-2.0, 2.904, 7.965], [-6.026, 14.264, 7.999], [-5.983, 8.565, 8.033], [-10.029, 14.27, 8.031], [-1.992, 8.534, 8.067], [-8.028, 11.357, 9.929], [-4.036, 5.721, 9.98], [-3.957, 11.437, 9.98], [-8.089, 17.082, 10.007], [2.034, 7.067, 9.954], [0.068, 5.745, 10.028], [-6.046, 12.657, 9.956], [-10.049, 12.644, 10.01], [-5.994, 7.08, 10.09], [-1.986, 6.973, 10.105], [-8.151, 10.019, 11.879], [-3.99, 4.335, 11.876], [-1.864, 2.998, 11.87], [-6.218, 14.28, 11.868], [-3.937, 10.162, 11.948], [0.233, 4.46, 12.049], [-8.157, 15.94, 12.11], [-9.895, 13.897, 12.185], [-6.01, 8.613, 12.194], [-2.012, 8.464, 12.196], [2.037, 4.601, 13.573], [-0.747, 10.437, 13.84], [-7.456, 10.394, 13.864], [-3.162, 11.701, 14.017], [-4.15, 7.153, 14.073], [-0.384, 6.018, 14.145], [2.415, 7.152, 14.157], [-6.491, 12.726, 14.2], [-9.62, 11.698, 14.22], [-8.072, 15.702, 15.237], [-2.723, 4.329, 15.286], [-5.434, 9.984, 15.335], [0.813, 3.214, 15.546], [-1.859, 8.962, 15.611], [-8.488, 8.911, 15.668], [1.716, 5.618, 16.027], [-4.927, 5.661, 16.143], [-7.626, 11.414, 16.147], [-4.144, 8.169, 16.459], [-6.814, 13.906, 16.453], [-1.497, 2.471, 16.468], [-3.421, 10.726, 16.781], [-10.1, 10.752, 16.752], [-0.719, 4.989, 16.802], [-9.213, 13.164, 17.224], [0.139, 7.425, 17.243], [-6.511, 7.406, 17.264], [-2.894, 6.325, 17.632], [-5.575, 12.043, 17.642], [-0.263, 0.6, 17.59], [-8.009, 10.323, 18.493], [1.326, 4.606, 18.456], [-1.332, 10.324, 18.499], [-1.732, 3.529, 18.818], [-4.377, 9.229, 18.817], [-7.06, 14.953, 18.791], [-0.847, 5.98, 19.267], [-3.494, 11.672, 19.274], [-10.184, 11.681, 19.238], [-0.072, 8.488, 19.654], [-6.722, 8.478, 19.638], [-9.414, 14.194, 19.614], [3.366, 5.294, 20.01], [-3.289, 5.301, 20.067], [-5.944, 11.002, 20.04], [0.241, 2.036, 20.469], [-2.415, 7.756, 20.547], [-5.069, 13.459, 20.484], [-5.455, 6.644, 20.816], [-8.127, 12.365, 20.764], [1.195, 6.647, 20.793], [-10.562, 10.645, 21.648], [-1.238, 4.978, 21.718], [-3.876, 10.65, 21.707], [-0.271, 9.546, 22.05], [-6.921, 9.534, 22.014], [2.38, 3.832, 21.991], [-3.386, 6.278, 22.564], [-6.054, 11.987, 22.473], [3.254, 6.278, 22.464], [-2.622, 8.844, 22.949], [-5.277, 14.542, 22.838], [0.018, 3.131, 22.836], [0.813, 5.624, 23.199], [-1.842, 11.332, 23.209], [-8.5, 11.327, 23.128], [-2.282, 2.386, 23.699], [-4.943, 8.106, 23.71], [-7.583, 13.831, 23.639]]}, "structure_relaxed_in_r2scan": {"lattice_angstrom": [[4.002, 5.714, 0.0], [-12.006, 11.427, 0.0], [-0.472, -4.354, 40.962]], "species": ["Sn", "Sn", "Sn", "Sn", "Sn", "Sn", "Sn", "Sn", "Sn", "Ni", "Ni", "Ni", "Ni", "Ni", "Ni", "Ni", "Ni", "Ni", "Sn", "Sn", "Sn", "Sn", "Sn", "Sn", "In", "In", "P", "P", "In", "In", "In", "P", "P", "P", "P", "P", "Ga", "Ga", "P", "P", "P", "Ga", "Ga", "Ga", "In", "In", "In", "In", "In", "P", "P", "P", "P", "P", "Ga", "P", "Ga", "P", "Ga", "P", "Ga", "P", "Ga", "P", "P", "In", "P", "In", "P", "In", "P", "In", "P", "In", "Ga", "P", "Ga", "P", "Ga", "P", "Ga", "P", "Ga", "P", "P", "In", "P", "In", "P", "In", "P", "In", "P", "In", "Ga", "P", "Ga", "P", "Ga", "P", "Ga", "P", "Ga", "P", "P", "In", "P", "In", "P", "In", "P", "In", "P", "In", "Ga", "P", "Ga", "P", "Ga", "P", "Ga", "P", "Ga", "P", "P", "P", "P", "P", "P", "In", "In", "In", "In", "In", "Ga", "Ga", "Ga", "Ga", "P", "Ga", "P", "P", "P", "P", "P", "P", "In", "In", "P", "P", "P", "In", "In", "In", "Ni", "Ni", "Ni", "Sn", "Sn", "Sn", "Sn", "Sn", "Sn", "Sn", "Sn", "Sn", "Sn", "Sn", "Sn", "Ni", "Ni", "Ni", "Ni", "Ni", "Ni", "Ni", "Ni", "Ni", "Sn", "Sn", "Sn", "Sn", "Sn", "Sn", "Sn", "Sn", "Sn", "Sn", "Sn", "Sn", "Ni", "Ni", "Ni", "Ni", "Ni", "Ni", "Ni", "Ni", "Ni", "Sn", "Sn", "Sn", "Sn", "Sn", "Sn", "Sn", "Sn", "Sn", "Sn", "Sn", "Sn", "Ni", "Ni", "Ni", "Ni", "Ni", "Ni", "Ni", "Ni", "Ni", "Sn", "Sn", "Sn"], "cartesian_positions_angstrom": [[1.765, 5.628, -17.063], [-7.606, 11.317, -16.911], [-4.93, 5.628, -16.795], [-0.699, 3.817, -16.065], [-5.998, 15.323, -16.023], [-3.313, 9.543, -15.918], [-8.945, 14.243, -15.696], [0.311, 8.538, -15.662], [-6.432, 8.622, -15.57], [-8.211, 16.749, -15.544], [-5.508, 11.001, -15.428], [-2.802, 5.285, -15.394], [0.706, 2.083, -14.877], [-4.74, 13.488, -14.816], [-2.028, 7.697, -14.74], [1.384, 4.539, -14.754], [-1.245, 10.234, -14.331], [-8.166, 10.366, -14.309], [2.353, 6.884, -14.154], [-7.03, 12.608, -14.134], [-4.27, 6.81, -13.835], [-0.677, 5.822, -13.856], [-3.552, 11.558, -13.735], [-10.52, 11.464, -13.654], [-10.114, 14.361, -12.457], [-1.992, 8.515, -12.225], [-4.054, 4.52, -12.181], [-7.946, 9.989, -12.105], [-5.928, 8.488, -11.99], [-5.906, 14.132, -11.958], [-2.113, 2.875, -11.936], [-7.899, 15.77, -11.921], [-0.108, 4.436, -11.787], [-3.97, 10.074, -11.714], [-9.981, 12.824, -10.219], [-2.015, 7.045, -10.084], [-8.031, 11.392, -10.117], [-4.02, 5.688, -10.043], [2.003, 7.003, -9.966], [-6.002, 6.988, -9.95], [-6.002, 12.649, -9.94], [-7.942, 17.154, -10.001], [-0.025, 5.762, -9.859], [-3.99, 11.414, -9.821], [-9.971, 14.245, -8.084], [-1.988, 8.547, -8.037], [-6.02, 14.29, -8.006], [-1.993, 2.863, -7.99], [-6.032, 8.593, -7.993], [-8.034, 10.142, -8.046], [-3.995, 4.402, -8.021], [-8.001, 15.858, -7.999], [0.022, 4.382, -7.95], [-3.992, 10.075, -7.907], [-8.004, 11.427, -6.003], [-6.003, 12.735, -6.003], [-4.002, 5.714, -6.003], [-2.001, 7.021, -6.003], [-4.002, 11.427, -6.003], [-6.003, 7.021, -6.003], [4.002, 5.714, -6.003], [-10.005, 12.735, -6.003], [0.0, 5.714, -6.003], [2.001, 7.021, -6.003], [-8.004, 10.119, -4.002], [-6.003, 14.284, -4.002], [-4.002, 4.406, -4.002], [-2.001, 8.57, -4.002], [-4.002, 10.119, -4.002], [-6.003, 8.57, -4.002], [-8.004, 15.833, -4.002], [2.001, 2.857, -4.002], [0.0, 4.406, -4.002], [-2.001, 2.857, -4.002], [-8.004, 11.427, -2.001], [-6.003, 12.735, -2.001], [-4.002, 5.714, -2.001], [-2.001, 7.021, -2.001], [-4.002, 11.427, -2.001], [-6.003, 7.021, -2.001], [4.002, 5.714, -2.001], [-10.005, 12.735, -2.001], [0.0, 5.714, -2.001], [2.001, 7.021, -2.001], [-8.004, 10.119, 0.0], [-6.003, 14.284, 0.0], [-4.002, 4.406, 0.0], [-2.001, 8.57, 0.0], [-4.002, 10.119, 0.0], [-6.003, 8.57, 0.0], [-8.004, 15.833, 0.0], [2.001, 2.857, 0.0], [0.0, 4.406, 0.0], [-2.001, 2.857, 0.0], [-8.004, 11.427, 2.001], [-6.003, 12.735, 2.001], [-4.002, 5.714, 2.001], [-2.001, 7.021, 2.001], [-4.002, 11.427, 2.001], [-6.003, 7.021, 2.001], [4.002, 5.714, 2.001], [-10.005, 12.735, 2.001], [0.0, 5.714, 2.001], [2.001, 7.021, 2.001], [-8.004, 10.119, 4.002], [-6.003, 14.284, 4.002], [-4.002, 4.406, 4.002], [-2.001, 8.57, 4.002], [-4.002, 10.119, 4.002], [-6.003, 8.57, 4.002], [-8.004, 15.833, 4.002], [2.001, 2.857, 4.002], [0.0, 4.406, 4.002], [-2.001, 2.857, 4.002], [-8.004, 11.427, 6.003], [-6.003, 12.735, 6.003], [-4.002, 5.714, 6.003], [-2.001, 7.021, 6.003], [-4.002, 11.427, 6.003], [-6.003, 7.021, 6.003], [4.002, 5.714, 6.003], [-10.005, 12.735, 6.003], [0.0, 5.714, 6.003], [2.001, 7.021, 6.003], [-8.012, 10.077, 7.95], [-4.011, 4.414, 7.98], [-8.024, 15.804, 7.991], [-3.968, 10.125, 7.995], [0.018, 4.434, 8.021], [-1.991, 2.9, 7.966], [-6.024, 14.269, 7.99], [-5.975, 8.577, 8.02], [-10.03, 14.262, 8.036], [-1.984, 8.534, 8.067], [-8.016, 11.362, 9.923], [-4.029, 5.725, 9.963], [-3.946, 11.466, 9.964], [-8.079, 17.06, 10.01], [2.046, 7.056, 9.95], [0.076, 5.737, 10.036], [-6.036, 12.664, 9.94], [-10.047, 12.632, 10.008], [-5.976, 7.096, 10.074], [-1.977, 6.971, 10.102], [-8.134, 10.003, 11.856], [-3.974, 4.344, 11.849], [-1.864, 2.996, 11.844], [-6.2, 14.284, 11.847], [-3.916, 10.187, 11.93], [0.213, 4.461, 12.067], [-8.177, 15.878, 12.099], [-9.913, 13.874, 12.193], [-5.974, 8.653, 12.15], [-2.005, 8.492, 12.171], [2.019, 4.605, 13.569], [-0.769, 10.428, 13.815], [-7.456, 10.384, 13.853], [-3.218, 11.722, 14.045], [-4.18, 7.17, 14.064], [-0.379, 6.053, 14.159], [2.43, 7.189, 14.166], [-6.481, 12.737, 14.176], [-9.578, 11.741, 14.267], [-8.063, 15.734, 15.226], [-2.741, 4.329, 15.299], [-5.446, 9.983, 15.365], [0.801, 3.23, 15.551], [-1.852, 8.944, 15.603], [-8.496, 8.891, 15.655], [1.73, 5.648, 16.046], [-4.929, 5.676, 16.109], [-7.595, 11.43, 16.141], [-4.158, 8.152, 16.483], [-6.83, 13.89, 16.449], [-1.508, 2.472, 16.506], [-3.408, 10.665, 16.817], [-10.082, 10.716, 16.754], [-0.728, 4.978, 16.805], [-9.241, 13.173, 17.212], [0.115, 7.432, 17.234], [-6.54, 7.406, 17.248], [-2.907, 6.317, 17.664], [-5.564, 12.034, 17.66], [-0.244, 0.603, 17.624], [-7.996, 10.331, 18.49], [1.33, 4.617, 18.456], [-1.33, 10.329, 18.492], [-1.732, 3.541, 18.836], [-4.372, 9.223, 18.845], [-7.045, 14.952, 18.798], [-0.85, 6.013, 19.263], [-3.494, 11.701, 19.275], [-10.173, 11.714, 19.239], [-0.078, 8.491, 19.664], [-6.717, 8.477, 19.645], [-9.407, 14.199, 19.629], [3.365, 5.258, 20.051], [-3.306, 5.272, 20.098], [-5.94, 10.975, 20.073], [0.231, 2.043, 20.455], [-2.432, 7.762, 20.536], [-5.078, 13.468, 20.467], [-5.461, 6.627, 20.826], [-8.116, 12.351, 20.778], [1.188, 6.633, 20.804], [-10.558, 10.654, 21.65], [-1.248, 4.979, 21.717], [-3.881, 10.651, 21.716], [-0.27, 9.537, 22.081], [-6.917, 9.53, 22.034], [2.383, 3.827, 22.026], [-3.385, 6.308, 22.575], [-6.054, 12.021, 22.479], [3.246, 6.318, 22.467], [-2.639, 8.834, 22.978], [-5.286, 14.542, 22.844], [-0.003, 3.124, 22.839], [0.798, 5.582, 23.224], [-1.856, 11.281, 23.227], [-8.5, 11.288, 23.165], [-2.308, 2.382, 23.704], [-4.984, 8.089, 23.702], [-7.596, 13.824, 23.648]]}}, {"contact_face": "(31-1)", "contact_strains_percent": [3.0, -4.1], "area_angstrom2": 91.5, "formula": "Ga24In29Ni31P52Sn40", "electron_barrier_eV": 0.96, "hole_barrier_eV": 0.77, "interface_energy_J_per_m2": 0.84, "k_mesh": [4, 2, 1], "largest_force_eV_per_angstrom": 0.051, "relaxation_settled": true, "thickest_mixed_layer_angstrom": 0.0, "contact_atoms": 71, "contact_atoms_over_3.6_angstrom_from_the_semiconductors": 50, "structure_from_the_learned_potential": {"lattice_angstrom": [[4.002, 5.714, 0.0], [-12.006, 5.714, 0.0], [6.956, -0.471, 40.613]], "species": ["Ni", "Ni", "Ni", "Ni", "Sn", "Sn", "Sn", "Sn", "Sn", "Ni", "Ni", "Sn", "Sn", "Sn", "Ni", "Ni", "Ni", "In", "In", "P", "In", "P", "P", "In", "P", "P", "Ga", "P", "P", "P", "Ga", "Ga", "Ga", "In", "In", "In", "In", "P", "P", "P", "P", "Ga", "P", "Ga", "P", "Ga", "P", "Ga", "P", "P", "In", "P", "In", "P", "In", "P", "In", "Ga", "P", "Ga", "P", "Ga", "P", "Ga", "P", "P", "In", "P", "In", "P", "In", "P", "In", "Ga", "P", "Ga", "P", "Ga", "P", "Ga", "P", "P", "In", "P", "In", "P", "In", "P", "In", "Ga", "P", "Ga", "P", "Ga", "P", "Ga", "P", "P", "P", "P", "P", "In", "In", "In", "In", "Ga", "Ga", "P", "Ga", "Ga", "P", "P", "P", "In", "P", "In", "P", "P", "P", "In", "In", "In", "Ni", "Sn", "Sn", "Sn", "Sn", "Ni", "Sn", "Sn", "Sn", "Ni", "Sn", "Ni", "Ni", "Ni", "Ni", "Ni", "Sn", "Sn", "Sn", "Sn", "Sn", "Sn", "Ni", "Ni", "Sn", "Sn", "Ni", "Ni", "Sn", "Sn", "Ni", "Ni", "Sn", "Sn", "Sn", "Sn", "Ni", "Ni", "Sn", "Sn", "Ni", "Ni", "Sn", "Sn", "Ni", "Ni", "Sn", "Sn", "Sn", "Sn", "Ni", "Ni", "Sn", "Sn"], "cartesian_positions_angstrom": [[0.025, 0.596, -16.176], [-5.898, 3.425, -16.107], [2.352, 4.388, -15.588], [-3.654, 7.242, -15.556], [-2.319, 4.72, -15.486], [-8.308, 7.612, -15.489], [-4.183, 9.758, -15.064], [1.873, 6.823, -14.723], [0.743, 2.558, -14.702], [-5.993, 8.017, -14.6], [0.005, 5.1, -14.423], [-1.36, 7.368, -14.351], [-5.252, 5.54, -14.382], [-7.375, 10.337, -14.374], [-7.662, 6.053, -13.56], [1.939, 4.303, -13.094], [-2.012, 5.096, -12.988], [-9.457, 7.547, -12.382], [-1.897, 2.627, -12.222], [-0.012, 4.545, -12.168], [-6.029, 8.437, -12.108], [-3.954, 4.617, -12.099], [-7.978, 4.512, -11.991], [-1.947, 8.637, -11.897], [-8.213, 10.018, -11.918], [-2.006, 1.333, -10.046], [0.011, 5.719, -10.063], [-10.01, 6.91, -10.001], [-6.024, 7.034, -9.992], [-1.976, 7.034, -9.96], [-4.014, 5.776, -10.004], [-8.045, 11.4, -9.975], [-7.988, 5.641, -9.896], [-10.022, 8.551, -8.052], [-1.994, 2.876, -8.024], [-6.008, 8.579, -8.001], [-1.958, 8.584, -7.974], [0.012, 4.422, -8.038], [-3.984, 4.438, -8.015], [-8.028, 10.105, -7.983], [-7.984, 4.365, -7.928], [-8.004, 5.714, -6.003], [-6.003, 7.021, -6.003], [-4.002, 5.714, -6.003], [-2.001, 7.021, -6.003], [4.002, 5.714, -6.003], [-10.005, 7.021, -6.003], [0.0, 5.714, -6.003], [-2.001, 1.308, -6.003], [-8.004, 4.406, -4.002], [-6.003, 8.57, -4.002], [-4.002, 4.406, -4.002], [-6.003, 2.857, -4.002], [-8.004, 10.119, -4.002], [2.001, 2.857, -4.002], [0.0, 4.406, -4.002], [-2.001, 2.857, -4.002], [-8.004, 5.714, -2.001], [-6.003, 7.021, -2.001], [-4.002, 5.714, -2.001], [-2.001, 7.021, -2.001], [4.002, 5.714, -2.001], [-10.005, 7.021, -2.001], [0.0, 5.714, -2.001], [-2.001, 1.308, -2.001], [-8.004, 4.406, 0.0], [-6.003, 8.57, 0.0], [-4.002, 4.406, 0.0], [-6.003, 2.857, 0.0], [-8.004, 10.119, 0.0], [2.001, 2.857, 0.0], [0.0, 4.406, 0.0], [-2.001, 2.857, 0.0], [-8.004, 5.714, 2.001], [-6.003, 7.021, 2.001], [-4.002, 5.714, 2.001], [-2.001, 7.021, 2.001], [4.002, 5.714, 2.001], [-10.005, 7.021, 2.001], [0.0, 5.714, 2.001], [-2.001, 1.308, 2.001], [-8.004, 4.406, 4.002], [-6.003, 8.57, 4.002], [-4.002, 4.406, 4.002], [-6.003, 2.857, 4.002], [-8.004, 10.119, 4.002], [2.001, 2.857, 4.002], [0.0, 4.406, 4.002], [-2.001, 2.857, 4.002], [-8.004, 5.714, 6.003], [-6.003, 7.021, 6.003], [-4.002, 5.714, 6.003], [-2.001, 7.021, 6.003], [4.002, 5.714, 6.003], [-10.005, 7.021, 6.003], [0.0, 5.714, 6.003], [-2.001, 1.308, 6.003], [-8.018, 10.13, 7.992], [0.004, 4.386, 7.999], [-4.014, 4.398, 7.987], [-8.004, 4.436, 8.028], [-6.003, 8.601, 7.979], [-2.015, 8.575, 7.992], [-2.012, 2.854, 8.022], [-10.004, 8.557, 8.027], [-8.038, 11.462, 9.966], [-4.008, 5.692, 9.984], [-1.98, 6.936, 9.932], [-8.028, 5.761, 10.037], [0.017, 5.633, 10.036], [-5.999, 7.045, 9.972], [-2.041, 1.311, 10.041], [-10.041, 7.036, 10.058], [-1.98, 8.548, 11.82], [-8.06, 10.127, 11.915], [-5.986, 8.708, 11.937], [-7.935, 4.478, 12.058], [-0.04, 4.402, 12.078], [-4.038, 4.486, 12.049], [-10.033, 8.505, 12.146], [-1.907, 2.606, 12.228], [-5.866, 6.084, 13.257], [-8.002, 4.764, 14.342], [3.478, 5.242, 14.348], [-2.703, 7.641, 14.384], [-8.944, 7.21, 14.539], [0.164, 5.533, 14.585], [-2.03, 1.614, 14.579], [-2.812, 4.061, 14.741], [-5.716, 8.571, 15.109], [0.271, 2.301, 15.447], [-0.387, 7.937, 15.605], [-5.753, 4.487, 15.617], [-10.3, 5.299, 15.602], [-2.003, 6.018, 16.148], [-8.026, 9.116, 16.136], [-9.702, 7.269, 17.133], [-3.72, 4.257, 17.226], [-2.351, 1.821, 17.142], [-8.336, 4.872, 17.11], [-4.279, 6.898, 17.285], [1.773, 4.096, 17.435], [-1.457, 8.065, 17.936], [-7.437, 11.105, 17.887], [-0.004, 2.269, 18.177], [-6.014, 5.101, 18.149], [-7.332, 7.568, 18.105], [-1.328, 4.584, 18.14], [-3.692, 8.89, 18.926], [2.337, 6.032, 19.034], [-9.985, 7.513, 19.78], [-4.012, 4.635, 19.78], [-5.375, 7.03, 19.789], [0.648, 4.137, 19.896], [0.086, 6.742, 20.095], [-5.931, 9.667, 20.051], [-7.103, 5.191, 20.553], [-1.093, 2.322, 20.607], [-1.669, 4.936, 20.803], [-7.654, 7.824, 20.822], [-9.026, 10.181, 20.924], [-3.041, 7.328, 20.838], [-9.331, 5.947, 21.678], [-3.356, 3.06, 21.639], [0.295, 4.46, 22.561], [-5.684, 7.349, 22.489], [-7.011, 9.719, 22.493], [-1.035, 6.862, 22.455], [-5.59, 3.809, 22.717], [-11.56, 6.647, 22.785], [-8.715, 7.844, 23.385], [-2.766, 5.022, 23.26], [-3.31, 7.634, 23.455], [2.658, 4.775, 23.549], [1.312, 7.175, 23.471], [-4.693, 10.098, 23.551]]}, "structure_relaxed_in_r2scan": {"lattice_angstrom": [[4.002, 5.714, 0.0], [-12.006, 5.714, 0.0], [6.977, -0.491, 40.65]], "species": ["Ni", "Ni", "Ni", "Ni", "Sn", "Sn", "Sn", "Sn", "Sn", "Ni", "Ni", "Sn", "Sn", "Sn", "Ni", "Ni", "Ni", "In", "In", "P", "In", "P", "P", "In", "P", "P", "Ga", "P", "P", "P", "Ga", "Ga", "Ga", "In", "In", "In", "In", "P", "P", "P", "P", "Ga", "P", "Ga", "P", "Ga", "P", "Ga", "P", "P", "In", "P", "In", "P", "In", "P", "In", "Ga", "P", "Ga", "P", "Ga", "P", "Ga", "P", "P", "In", "P", "In", "P", "In", "P", "In", "Ga", "P", "Ga", "P", "Ga", "P", "Ga", "P", "P", "In", "P", "In", "P", "In", "P", "In", "Ga", "P", "Ga", "P", "Ga", "P", "Ga", "P", "P", "P", "P", "P", "In", "In", "In", "In", "Ga", "Ga", "P", "Ga", "Ga", "P", "P", "P", "In", "P", "In", "P", "P", "P", "In", "In", "In", "Ni", "Sn", "Sn", "Sn", "Sn", "Ni", "Sn", "Sn", "Sn", "Ni", "Sn", "Ni", "Ni", "Ni", "Ni", "Ni", "Sn", "Sn", "Sn", "Sn", "Sn", "Sn", "Ni", "Ni", "Sn", "Sn", "Ni", "Ni", "Sn", "Sn", "Ni", "Ni", "Sn", "Sn", "Sn", "Sn", "Ni", "Ni", "Sn", "Sn", "Ni", "Ni", "Sn", "Sn", "Ni", "Ni", "Sn", "Sn", "Sn", "Sn", "Ni", "Ni", "Sn", "Sn"], "cartesian_positions_angstrom": [[-0.012, 0.589, -16.229], [-5.903, 3.424, -16.131], [2.328, 4.414, -15.576], [-3.676, 7.278, -15.571], [-2.322, 4.69, -15.51], [-8.335, 7.617, -15.485], [-4.203, 9.759, -15.057], [1.849, 6.868, -14.762], [0.719, 2.519, -14.669], [-6.013, 7.999, -14.613], [-0.0, 5.122, -14.414], [-1.406, 7.368, -14.335], [-5.215, 5.545, -14.361], [-7.377, 10.366, -14.382], [-7.624, 6.034, -13.571], [1.926, 4.262, -13.086], [-2.017, 5.01, -13.034], [-9.443, 7.528, -12.41], [-1.868, 2.59, -12.203], [-0.022, 4.534, -12.149], [-6.014, 8.452, -12.114], [-3.944, 4.614, -12.094], [-7.964, 4.492, -11.992], [-1.924, 8.649, -11.865], [-8.212, 10.022, -11.93], [-2.013, 1.308, -10.027], [-0.006, 5.703, -10.048], [-10.001, 6.908, -10.014], [-6.014, 7.036, -9.993], [-1.978, 7.038, -9.939], [-4.002, 5.78, -10.003], [-8.041, 11.391, -9.978], [-7.972, 5.644, -9.904], [-10.022, 8.546, -8.056], [-1.994, 2.87, -8.019], [-6.011, 8.577, -8.001], [-1.96, 8.588, -7.963], [0.009, 4.413, -8.026], [-3.982, 4.436, -8.016], [-8.026, 10.102, -7.984], [-7.984, 4.368, -7.936], [-8.004, 5.714, -6.003], [-6.003, 7.021, -6.003], [-4.002, 5.714, -6.003], [-2.001, 7.021, -6.003], [4.002, 5.714, -6.003], [-10.005, 7.021, -6.003], [0.0, 5.714, -6.003], [-2.001, 1.308, -6.003], [-8.004, 4.406, -4.002], [-6.003, 8.57, -4.002], [-4.002, 4.406, -4.002], [-6.003, 2.857, -4.002], [-8.004, 10.119, -4.002], [2.001, 2.857, -4.002], [0.0, 4.406, -4.002], [-2.001, 2.857, -4.002], [-8.004, 5.714, -2.001], [-6.003, 7.021, -2.001], [-4.002, 5.714, -2.001], [-2.001, 7.021, -2.001], [4.002, 5.714, -2.001], [-10.005, 7.021, -2.001], [0.0, 5.714, -2.001], [-2.001, 1.308, -2.001], [-8.004, 4.406, 0.0], [-6.003, 8.57, 0.0], [-4.002, 4.406, 0.0], [-6.003, 2.857, 0.0], [-8.004, 10.119, 0.0], [2.001, 2.857, 0.0], [0.0, 4.406, 0.0], [-2.001, 2.857, 0.0], [-8.004, 5.714, 2.001], [-6.003, 7.021, 2.001], [-4.002, 5.714, 2.001], [-2.001, 7.021, 2.001], [4.002, 5.714, 2.001], [-10.005, 7.021, 2.001], [0.0, 5.714, 2.001], [-2.001, 1.308, 2.001], [-8.004, 4.406, 4.002], [-6.003, 8.57, 4.002], [-4.002, 4.406, 4.002], [-6.003, 2.857, 4.002], [-8.004, 10.119, 4.002], [2.001, 2.857, 4.002], [0.0, 4.406, 4.002], [-2.001, 2.857, 4.002], [-8.004, 5.714, 6.003], [-6.003, 7.021, 6.003], [-4.002, 5.714, 6.003], [-2.001, 7.021, 6.003], [4.002, 5.714, 6.003], [-10.005, 7.021, 6.003], [0.0, 5.714, 6.003], [-2.001, 1.308, 6.003], [-8.014, 10.128, 7.993], [0.007, 4.386, 7.995], [-4.008, 4.399, 7.985], [-8.001, 4.431, 8.023], [-6.001, 8.602, 7.976], [-2.01, 8.574, 7.993], [-2.008, 2.852, 8.023], [-10.003, 8.555, 8.025], [-8.024, 11.46, 9.967], [-3.997, 5.695, 9.979], [-1.97, 6.939, 9.928], [-8.019, 5.746, 10.031], [0.025, 5.635, 10.023], [-5.998, 7.04, 9.966], [-2.029, 1.3, 10.03], [-10.028, 7.037, 10.054], [-1.973, 8.551, 11.819], [-8.066, 10.131, 11.919], [-6.0, 8.697, 11.931], [-7.941, 4.45, 12.032], [-0.044, 4.392, 12.05], [-4.018, 4.468, 12.023], [-10.034, 8.496, 12.154], [-1.916, 2.605, 12.21], [-5.818, 6.092, 13.256], [-7.984, 4.754, 14.318], [3.467, 5.232, 14.345], [-2.723, 7.639, 14.394], [-8.912, 7.221, 14.531], [0.165, 5.544, 14.512], [-2.029, 1.615, 14.576], [-2.794, 4.071, 14.71], [-5.722, 8.614, 15.11], [0.311, 2.268, 15.42], [-0.377, 7.931, 15.573], [-5.752, 4.509, 15.619], [-10.325, 5.338, 15.62], [-1.983, 6.016, 16.157], [-8.027, 9.139, 16.16], [-9.682, 7.295, 17.161], [-3.69, 4.262, 17.195], [-2.325, 1.83, 17.132], [-8.34, 4.904, 17.116], [-4.306, 6.889, 17.286], [1.748, 4.094, 17.448], [-1.445, 8.05, 17.905], [-7.428, 11.098, 17.903], [-0.004, 2.233, 18.228], [-6.012, 5.05, 18.155], [-7.326, 7.588, 18.119], [-1.312, 4.581, 18.145], [-3.691, 8.883, 18.922], [2.334, 6.038, 19.05], [-9.979, 7.514, 19.804], [-4.008, 4.625, 19.77], [-5.382, 7.06, 19.779], [0.642, 4.178, 19.909], [0.073, 6.754, 20.098], [-5.936, 9.679, 20.056], [-7.093, 5.187, 20.561], [-1.086, 2.329, 20.629], [-1.683, 4.92, 20.826], [-7.663, 7.804, 20.872], [-9.032, 10.181, 20.948], [-3.054, 7.331, 20.859], [-9.329, 5.947, 21.707], [-3.37, 3.061, 21.655], [0.296, 4.442, 22.576], [-5.681, 7.346, 22.49], [-6.991, 9.772, 22.48], [-1.034, 6.9, 22.447], [-5.609, 3.804, 22.742], [-11.567, 6.648, 22.821], [-8.688, 7.854, 23.4], [-2.743, 5.014, 23.296], [-3.323, 7.606, 23.515], [2.643, 4.762, 23.606], [1.301, 7.164, 23.494], [-4.684, 10.079, 23.584]]}}, {"contact_face": "(001)", "contact_strains_percent": [-1.3, -6.2], "area_angstrom2": 91.5, "formula": "Ga28In28Ni36P56Sn48", "electron_barrier_eV": 1.02, "hole_barrier_eV": 0.72, "interface_energy_J_per_m2": 0.75, "rough_electron_barriers_at_the_semiconductors_upper_and_lower_faces_from_the_field_in_its_middle_eV": [1.1, 0.93], "k_mesh": [4, 2, 1], "largest_force_eV_per_angstrom": 0.028, "relaxation_settled": true, "thickest_mixed_layer_angstrom": 0.0, "contact_atoms": 84, "contact_atoms_over_3.6_angstrom_from_the_semiconductors": 60, "structure_from_the_learned_potential": {"lattice_angstrom": [[8.004, 0.0, 0.0], [0.0, 11.427, 0.0], [1.98, 3.737, 44.141]], "species": ["Sn", "Sn", "Sn", "Sn", "Ni", "Ni", "Ni", "Ni", "Sn", "Sn", "Sn", "Sn", "Ni", "Ni", "Ni", "Ni", "Sn", "Sn", "Sn", "Sn", "P", "P", "P", "P", "Ga", "Ga", "Ga", "Ga", "In", "In", "In", "In", "P", "P", "P", "P", "P", "P", "P", "P", "Ga", "Ga", "Ga", "Ga", "In", "In", "In", "In", "P", "P", "P", "P", "Ga", "P", "Ga", "P", "Ga", "P", "Ga", "P", "P", "In", "P", "In", "P", "In", "P", "In", "Ga", "P", "Ga", "P", "Ga", "P", "Ga", "P", "P", "In", "P", "In", "P", "In", "P", "In", "Ga", "P", "Ga", "P", "Ga", "P", "Ga", "P", "P", "In", "P", "In", "P", "In", "P", "In", "Ga", "P", "Ga", "P", "Ga", "P", "Ga", "P", "P", "P", "P", "P", "In", "In", "In", "In", "Ga", "Ga", "Ga", "Ga", "P", "P", "P", "P", "P", "P", "P", "P", "In", "In", "In", "In", "Sn", "Sn", "Sn", "Sn", "Ni", "Ni", "Ni", "Ni", "Sn", "Sn", "Sn", "Sn", "Ni", "Ni", "Ni", "Ni", "Sn", "Sn", "Sn", "Sn", "Sn", "Sn", "Sn", "Sn", "Ni", "Ni", "Ni", "Ni", "Ni", "Ni", "Ni", "Ni", "Sn", "Sn", "Sn", "Sn", "Sn", "Sn", "Sn", "Sn", "Ni", "Ni", "Ni", "Ni", "Sn", "Sn", "Sn", "Sn", "Sn", "Sn", "Sn", "Sn", "Ni", "Ni", "Ni", "Ni", "Ni", "Ni", "Ni", "Ni", "Sn", "Sn", "Sn", "Sn"], "cartesian_positions_angstrom": [[6.923, 7.771, -18.829], [2.921, 7.771, -18.829], [5.109, 2.057, -18.829], [1.107, 2.057, -18.829], [2.885, 9.979, -17.736], [6.887, 9.979, -17.736], [1.141, 4.265, -17.735], [5.143, 4.265, -17.735], [4.779, 6.543, -16.862], [0.777, 6.543, -16.862], [7.252, 0.83, -16.862], [3.25, 0.83, -16.862], [2.688, 8.002, -16.154], [6.69, 8.002, -16.154], [5.343, 2.288, -16.155], [1.341, 2.288, -16.155], [4.734, 9.648, -15.932], [0.732, 9.648, -15.932], [7.299, 3.934, -15.928], [3.297, 3.933, -15.928], [2.163, 7.063, -14.186], [5.866, 1.348, -14.187], [6.165, 7.063, -14.186], [1.864, 1.348, -14.187], [7.958, 11.405, -13.871], [3.956, 11.405, -13.871], [4.073, 5.693, -13.871], [0.071, 5.693, -13.871], [1.967, 8.546, -12.098], [6.06, 2.832, -12.1], [5.969, 8.546, -12.098], [2.058, 2.832, -12.1], [7.964, 10.098, -11.927], [3.962, 10.098, -11.927], [4.066, 4.384, -11.927], [0.064, 4.384, -11.927], [2.006, 7.018, -10.044], [6.013, 1.304, -10.045], [6.008, 7.018, -10.044], [2.011, 1.304, -10.045], [4.013, 5.709, -9.96], [8.007, 11.424, -9.96], [8.015, 5.71, -9.96], [4.005, 11.424, -9.96], [6.004, 2.846, -8.024], [2.009, 8.56, -8.024], [2.002, 2.846, -8.024], [6.011, 8.56, -8.024], [4.003, 4.398, -7.983], [4.01, 10.112, -7.983], [8.005, 4.398, -7.984], [0.008, 10.112, -7.984], [8.004, 0.0, -6.003], [6.003, 7.021, -6.003], [8.004, 5.714, -6.003], [6.003, 1.308, -6.003], [4.002, 0.0, -6.003], [2.001, 7.021, -6.003], [4.002, 5.714, -6.003], [2.001, 1.308, -6.003], [8.004, 10.119, -4.002], [6.003, 8.57, -4.002], [8.004, 4.406, -4.002], [6.003, 2.857, -4.002], [4.002, 10.119, -4.002], [2.001, 8.57, -4.002], [4.002, 4.406, -4.002], [2.001, 2.857, -4.002], [8.004, 0.0, -2.001], [6.003, 7.021, -2.001], [8.004, 5.714, -2.001], [6.003, 1.308, -2.001], [4.002, 0.0, -2.001], [2.001, 7.021, -2.001], [4.002, 5.714, -2.001], [2.001, 1.308, -2.001], [8.004, 10.119, 0.0], [6.003, 8.57, 0.0], [8.004, 4.406, 0.0], [6.003, 2.857, 0.0], [4.002, 10.119, 0.0], [2.001, 8.57, 0.0], [4.002, 4.406, 0.0], [2.001, 2.857, 0.0], [8.004, 0.0, 2.001], [6.003, 7.021, 2.001], [8.004, 5.714, 2.001], [6.003, 1.308, 2.001], [4.002, 0.0, 2.001], [2.001, 7.021, 2.001], [4.002, 5.714, 2.001], [2.001, 1.308, 2.001], [8.004, 10.119, 4.002], [6.003, 8.57, 4.002], [8.004, 4.406, 4.002], [6.003, 2.857, 4.002], [4.002, 10.119, 4.002], [2.001, 8.57, 4.002], [4.002, 4.406, 4.002], [2.001, 2.857, 4.002], [8.004, 0.0, 6.003], [6.003, 7.021, 6.003], [8.004, 5.714, 6.003], [6.003, 1.308, 6.003], [4.002, 0.0, 6.003], [2.001, 7.021, 6.003], [4.002, 5.714, 6.003], [2.001, 1.308, 6.003], [3.999, 10.107, 7.973], [7.999, 4.394, 7.974], [3.996, 4.394, 7.974], [8.001, 10.107, 7.973], [1.997, 2.845, 8.035], [5.999, 2.845, 8.035], [1.996, 8.557, 8.036], [5.998, 8.557, 8.036], [3.976, 5.693, 9.962], [4.014, 11.407, 9.959], [0.012, 11.407, 9.959], [7.978, 5.693, 9.961], [2.021, 1.285, 10.037], [6.023, 1.285, 10.037], [5.97, 6.999, 10.039], [1.969, 6.999, 10.039], [0.039, 10.062, 11.897], [3.941, 4.347, 11.899], [4.041, 10.061, 11.897], [7.943, 4.347, 11.898], [1.851, 2.699, 12.156], [5.853, 2.698, 12.156], [6.128, 8.415, 12.158], [2.125, 8.415, 12.158], [3.32, 11.427, 14.021], [7.322, 11.427, 14.021], [0.665, 5.71, 14.023], [4.667, 5.71, 14.023], [2.64, 7.26, 14.424], [6.642, 7.26, 14.424], [1.342, 1.546, 14.425], [5.344, 1.546, 14.425], [7.288, 3.031, 14.976], [3.286, 3.031, 14.976], [4.699, 8.744, 14.977], [0.697, 8.744, 14.977], [6.916, 5.271, 15.894], [5.068, 10.984, 15.895], [2.914, 5.271, 15.894], [1.066, 10.984, 15.895], [2.884, 7.496, 17.01], [6.886, 7.496, 17.009], [1.094, 1.782, 17.01], [5.096, 1.782, 17.01], [4.972, 4.915, 17.493], [7.012, 10.627, 17.494], [0.97, 4.915, 17.493], [3.01, 10.627, 17.494], [4.958, 9.007, 17.731], [7.026, 3.294, 17.729], [0.956, 9.007, 17.731], [3.024, 3.294, 17.729], [5.01, 2.952, 19.394], [6.975, 8.665, 19.395], [1.008, 2.952, 19.394], [2.973, 8.665, 19.395], [4.974, 7.004, 19.55], [7.012, 1.291, 19.55], [0.972, 7.004, 19.55], [3.01, 1.291, 19.55], [4.984, 10.123, 20.156], [7.002, 4.41, 20.155], [0.982, 10.123, 20.156], [3.0, 4.41, 20.155], [4.994, 0.931, 21.152], [6.993, 6.645, 21.152], [0.992, 0.931, 21.152], [2.991, 6.645, 21.152], [4.996, 3.167, 22.142], [6.99, 8.881, 22.143], [0.994, 3.167, 22.142], [2.988, 8.881, 22.143], [5.006, 6.292, 22.751], [6.98, 0.578, 22.75], [1.004, 6.292, 22.751], [2.978, 0.578, 22.75], [4.982, 10.336, 22.9], [7.006, 4.622, 22.901], [0.98, 10.336, 22.9], [3.004, 4.622, 22.901], [5.012, 4.293, 24.552], [6.977, 10.008, 24.552], [1.01, 4.293, 24.552], [2.975, 10.008, 24.552], [5.047, 8.376, 24.823], [6.941, 2.661, 24.821], [1.045, 8.376, 24.823], [2.939, 2.661, 24.821]]}, "structure_relaxed_in_r2scan": {"lattice_angstrom": [[8.004, 0.0, 0.0], [0.0, 11.427, 0.0], [1.979, 3.724, 44.172]], "species": ["Sn", "Sn", "Sn", "Sn", "Ni", "Ni", "Ni", "Ni", "Sn", "Sn", "Sn", "Sn", "Ni", "Ni", "Ni", "Ni", "Sn", "Sn", "Sn", "Sn", "P", "P", "P", "P", "Ga", "Ga", "Ga", "Ga", "In", "In", "In", "In", "P", "P", "P", "P", "P", "P", "P", "P", "Ga", "Ga", "Ga", "Ga", "In", "In", "In", "In", "P", "P", "P", "P", "Ga", "P", "Ga", "P", "Ga", "P", "Ga", "P", "P", "In", "P", "In", "P", "In", "P", "In", "Ga", "P", "Ga", "P", "Ga", "P", "Ga", "P", "P", "In", "P", "In", "P", "In", "P", "In", "Ga", "P", "Ga", "P", "Ga", "P", "Ga", "P", "P", "In", "P", "In", "P", "In", "P", "In", "Ga", "P", "Ga", "P", "Ga", "P", "Ga", "P", "P", "P", "P", "P", "In", "In", "In", "In", "Ga", "Ga", "Ga", "Ga", "P", "P", "P", "P", "P", "P", "P", "P", "In", "In", "In", "In", "Sn", "Sn", "Sn", "Sn", "Ni", "Ni", "Ni", "Ni", "Sn", "Sn", "Sn", "Sn", "Ni", "Ni", "Ni", "Ni", "Sn", "Sn", "Sn", "Sn", "Sn", "Sn", "Sn", "Sn", "Ni", "Ni", "Ni", "Ni", "Ni", "Ni", "Ni", "Ni", "Sn", "Sn", "Sn", "Sn", "Sn", "Sn", "Sn", "Sn", "Ni", "Ni", "Ni", "Ni", "Sn", "Sn", "Sn", "Sn", "Sn", "Sn", "Sn", "Sn", "Ni", "Ni", "Ni", "Ni", "Ni", "Ni", "Ni", "Ni", "Sn", "Sn", "Sn", "Sn"], "cartesian_positions_angstrom": [[6.939, 7.761, -18.844], [2.937, 7.761, -18.844], [5.093, 2.047, -18.844], [1.091, 2.047, -18.844], [2.854, 9.982, -17.736], [6.856, 9.982, -17.736], [1.174, 4.268, -17.736], [5.176, 4.268, -17.736], [4.807, 6.563, -16.888], [0.805, 6.563, -16.888], [7.224, 0.849, -16.888], [3.222, 0.849, -16.888], [2.723, 8.024, -16.139], [6.725, 8.024, -16.139], [5.307, 2.311, -16.139], [1.305, 2.311, -16.139], [4.774, 9.678, -15.964], [0.772, 9.678, -15.964], [7.258, 3.964, -15.963], [3.256, 3.964, -15.963], [2.14, 7.056, -14.185], [5.886, 1.342, -14.185], [6.142, 7.056, -14.185], [1.884, 1.342, -14.185], [7.984, 11.407, -13.877], [3.982, 11.407, -13.877], [4.044, 5.693, -13.877], [0.042, 5.693, -13.877], [1.951, 8.535, -12.087], [6.072, 2.821, -12.087], [5.952, 8.535, -12.087], [2.07, 2.821, -12.087], [7.949, 10.085, -11.933], [3.947, 10.085, -11.933], [4.075, 4.372, -11.933], [0.073, 4.371, -11.933], [2.009, 7.008, -10.041], [6.007, 1.295, -10.041], [6.011, 7.008, -10.041], [2.005, 1.295, -10.041], [4.018, 5.701, -9.96], [8.0, 11.414, -9.96], [8.02, 5.701, -9.96], [3.998, 11.414, -9.96], [6.003, 2.843, -8.023], [2.008, 8.556, -8.023], [2.001, 2.842, -8.023], [6.01, 8.556, -8.023], [4.002, 4.393, -7.983], [4.009, 10.106, -7.983], [8.004, 4.392, -7.983], [0.007, 10.106, -7.983], [8.004, 0.0, -6.003], [6.003, 7.021, -6.003], [8.004, 5.714, -6.003], [6.003, 1.308, -6.003], [4.002, 0.0, -6.003], [2.001, 7.021, -6.003], [4.002, 5.714, -6.003], [2.001, 1.308, -6.003], [8.004, 10.119, -4.002], [6.003, 8.57, -4.002], [8.004, 4.406, -4.002], [6.003, 2.857, -4.002], [4.002, 10.119, -4.002], [2.001, 8.57, -4.002], [4.002, 4.406, -4.002], [2.001, 2.857, -4.002], [8.004, 0.0, -2.001], [6.003, 7.021, -2.001], [8.004, 5.714, -2.001], [6.003, 1.308, -2.001], [4.002, 0.0, -2.001], [2.001, 7.021, -2.001], [4.002, 5.714, -2.001], [2.001, 1.308, -2.001], [8.004, 10.119, 0.0], [6.003, 8.57, 0.0], [8.004, 4.406, 0.0], [6.003, 2.857, 0.0], [4.002, 10.119, 0.0], [2.001, 8.57, 0.0], [4.002, 4.406, 0.0], [2.001, 2.857, 0.0], [8.004, 0.0, 2.001], [6.003, 7.021, 2.001], [8.004, 5.714, 2.001], [6.003, 1.308, 2.001], [4.002, 0.0, 2.001], [2.001, 7.021, 2.001], [4.002, 5.714, 2.001], [2.001, 1.308, 2.001], [8.004, 10.119, 4.002], [6.003, 8.57, 4.002], [8.004, 4.406, 4.002], [6.003, 2.857, 4.002], [4.002, 10.119, 4.002], [2.001, 8.57, 4.002], [4.002, 4.406, 4.002], [2.001, 2.857, 4.002], [8.004, 0.0, 6.003], [6.003, 7.021, 6.003], [8.004, 5.714, 6.003], [6.003, 1.308, 6.003], [4.002, 0.0, 6.003], [2.001, 7.021, 6.003], [4.002, 5.714, 6.003], [2.001, 1.308, 6.003], [4.002, 10.105, 7.979], [7.998, 4.392, 7.979], [3.996, 4.392, 7.979], [8.004, 10.105, 7.979], [1.997, 2.846, 8.029], [6.0, 2.846, 8.029], [1.999, 8.559, 8.03], [6.001, 8.559, 8.03], [3.978, 5.694, 9.964], [4.016, 11.408, 9.964], [0.014, 11.408, 9.964], [7.98, 5.694, 9.965], [2.023, 1.284, 10.032], [6.025, 1.284, 10.033], [5.971, 6.998, 10.033], [1.969, 6.998, 10.033], [0.017, 10.07, 11.917], [3.971, 4.356, 11.917], [4.019, 10.07, 11.917], [7.973, 4.356, 11.917], [1.878, 2.7, 12.154], [5.88, 2.7, 12.154], [6.111, 8.415, 12.154], [2.109, 8.415, 12.154], [3.284, 11.411, 14.042], [7.286, 11.411, 14.042], [0.702, 5.697, 14.042], [4.704, 5.697, 14.042], [2.672, 7.257, 14.431], [6.674, 7.257, 14.431], [1.313, 1.543, 14.432], [5.315, 1.543, 14.432], [7.266, 3.025, 14.977], [3.264, 3.025, 14.977], [4.723, 8.739, 14.977], [0.721, 8.739, 14.977], [6.9, 5.271, 15.882], [5.089, 10.984, 15.883], [2.898, 5.271, 15.882], [1.086, 10.984, 15.883], [2.892, 7.513, 17.003], [6.894, 7.513, 17.003], [1.091, 1.799, 17.002], [5.094, 1.799, 17.002], [4.964, 4.915, 17.486], [7.025, 10.629, 17.486], [0.961, 4.915, 17.486], [3.023, 10.629, 17.486], [4.97, 9.029, 17.746], [7.018, 3.316, 17.746], [0.968, 9.029, 17.746], [3.016, 3.316, 17.746], [5.009, 2.91, 19.408], [6.979, 8.624, 19.409], [1.007, 2.91, 19.408], [2.977, 8.624, 19.409], [4.975, 6.979, 19.529], [7.013, 1.266, 19.529], [0.973, 6.979, 19.529], [3.011, 1.266, 19.529], [4.988, 10.108, 20.162], [7.0, 4.394, 20.162], [0.986, 10.108, 20.162], [2.998, 4.394, 20.162], [4.999, 0.937, 21.156], [6.989, 6.651, 21.156], [0.997, 0.937, 21.156], [2.987, 6.651, 21.156], [4.99, 3.191, 22.147], [6.998, 8.905, 22.147], [0.988, 3.191, 22.147], [2.996, 8.905, 22.147], [4.999, 6.322, 22.787], [6.99, 0.608, 22.787], [0.997, 6.322, 22.787], [2.988, 0.608, 22.787], [4.992, 10.387, 22.879], [6.996, 4.673, 22.879], [0.99, 10.387, 22.879], [2.994, 4.673, 22.879], [4.991, 4.263, 24.559], [6.998, 9.977, 24.559], [0.988, 4.263, 24.559], [2.995, 9.977, 24.559], [5.068, 8.368, 24.833], [6.921, 2.654, 24.832], [1.066, 8.368, 24.833], [2.919, 2.654, 24.832]]}}], "notes_on_the_results": {"notes": ["the search could add or remove atoms at the chemical potentials given, as if from a reservoir, and the interface energy includes what that gained; had the two crystals been their only source, with pure elements left over or the alloy's proportions shifted, the same cells would give 0.82 J/m², or less if those elements reacted in turn"]}, "run_times": ["structure search with the learned potential PET-MAD, 5 runs (171 to 223 atoms): 552 to 1,022 s each on 16 vCPUs (AMD EPYC, Intel Xeon).", "r²SCAN relaxation in our DFT code, 3 runs (171 to 196 atoms): 282 to 399 s each on 16 vCPUs (Intel Xeon).", "r²SCAN single point in our DFT code (171 atoms): 1,618 s on 16 vCPUs (Intel Xeon).", "r²SCAN relaxation in our DFT code (223 atoms): 383 s on 60 vCPUs (AMD EPYC).", "r²SCAN single point in our DFT code, 3 runs (176 to 223 atoms): 185 to 267 s each on 60 vCPUs (AMD EPYC, Intel Xeon)."]}